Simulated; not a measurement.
{"formula": "Ba2CuTeO6", "space_group": "P-1", "property": "surface energy and band edges", "of": {"face": "(0 1 1)", "terminations": ["BaO, with 2 O (out of 3 O) at 0.46 Å and Ba at 0.82 Å beneath it as cut", "O (out of 3 O), with Te at 1.19 Å beneath it as cut"]}, "method": {"name": "r²SCAN on a slab", "program": "dft"}, "notes": ["The cut isn't flat, but goes round some atoms.", "The cut breaks 28.2 Ba–O (2.71 to 3.25 Å), 3.5 Te–O (1.95 to 1.96 Å) and 1.8 Cu–O (2.25 Å) bonds per nm², for the two new faces together.", "The slab's two sides differ, so its energy and stress are their means, and any pair of numbers is in the order of the terminations.", "The slab is bare and stoichiometric. A learned potential (PET-OMat) chose its cut and starting positions, from which r²SCAN relaxed it, with its middle held.", "The values leave out spin–orbit coupling.", "The remaining notes are on the crystal's structure and ground state.", "r²SCAN can choose the wrong magnetic order, or give one to a crystal that really has none."], "caution": "Some of these results are doubtful; see the notes after them.", "structure": {"cell": {"a": 5.722, "b": 5.878, "c": 10.138, "alpha": 74.19, "beta": 88.72, "gamma": 61.06}, "sites": [["Ba", "2i", 0.1278, 0.7388, 0.3772], ["Ba", "2i", 0.2929, 0.4345, 0.8517], ["Cu", "2i", 0.3962, 0.1837, 0.2152], ["Te", "1a", 0, 0, 0], ["Te", "1f", 0.5, 0, 0.5], ["O", "2i", 0.1547, 0.6386, 0.1251], ["O", "2i", 0.1622, 0.0957, 0.1268], ["O", "2i", 0.1665, 0.1998, 0.3757], ["O", "2i", 0.328, 0.8826, 0.9105], ["O", "2i", 0.3709, 0.2756, 0.5931], ["O", "2i", 0.3798, 0.7963, 0.6418]], "relaxed_in": "r²SCAN", "starting_structure": "a calculated one from the Open Quantum Materials Database", "slab": {"atoms": 160, "thickness_A": 20.1, "surface_cell": {"a": 10.24, "b": 11.44, "gamma": 104.8}}}, "values": {"mean_surface_energy_J_per_m2": null, "ionisation_energy_eV": null, "electron_affinity_eV": null}, "ground_state": {"method": "r²SCAN", "program": "dft", "energy_above_hull_meV_per_atom": 0, "magnetic_order": "antiferromagnetic"}, "notes_on_the_results": {"notes": ["More than 3.5 Å below the face, neighbouring atoms move 0.5 Å against each other as the slab relaxes, so it may no longer be a piece of this crystal. So its figures are unreliable, and none is given as a value.", "The remaining notes are on the crystal's structure and ground state.", "The crystal's relaxation began in space group C2/m with 20 atoms in the primitive cell, and didn't keep that symmetry.", "Without a U, the gap in r²SCAN of a compound with moments on an open d shell can be several times too narrow."], "on_the_method": {"known_error": "None applies, since it gives no value."}}, "run_times": {"this_property": ["The learned potential PET-OMat, first guess at the structure, which DFT may not use (40 atoms): 9 s on 4 vCPUs (Intel Xeon).", "The learned potential PET-OMat, screening and relaxations of candidate slabs, 7 runs: from 7 s (at most 96 atoms) to 18 min (at most 200 atoms, 14 faces) on 16 vCPUs (AMD EPYC), summing to 32 min.", "r²SCAN relaxation in a fixed cell, 8 runs (spin-polarised, cell with vacuum): from 4.5 min (120 atoms, 4 k-points, 7 steps) to 13 min (160 atoms, 6 k-points, 8 steps) on 16 vCPUs (AMD EPYC), summing to 69 min.", "r²SCAN single point, 20 runs (spin-polarised): from 15 s (40 atoms, 20 k-points) to 10 min (160 atoms, 9 k-points, cell with vacuum) on 16 vCPUs (AMD EPYC), summing to 66 min.", "r²SCAN single point, 2 runs (spin-polarised, cell with vacuum): 23 min (120 atoms, 60 k-points) and 28 min (160 atoms, 30 k-points) on 32 vCPUs (Intel Xeon).", "r²SCAN single point with band energies, 5 runs (spin-polarised): from 15 s (40 atoms, 12 k-points, bands at 1 k-point) to 17 min (160 atoms, 9 k-points, bands at 14 k-points, cell with vacuum) on 16 vCPUs (AMD EPYC), summing to 58 min.", "HSE06 single point with band energies (40 atoms, 12 k-points, bands at 4 k-points, spin-polarised): 78 s on 32 vCPUs (AMD EPYC).", "HSE06 single point, out of memory (120 atoms, 4 k-points, spin-polarised, cell with vacuum): 99 s on 16 vCPUs (AMD EPYC).", "HSE06 single point (120 atoms, 4 k-points, spin-polarised, cell with vacuum): 11 h on 32 vCPUs (Intel Xeon).", "Together these used 430 vCPU-hours.", "These runs were for 6 cuts of its faces together."]}}